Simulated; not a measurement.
{"formula": "Hf3Ti2Rh3", "space_group": "Immm", "property": "plasma frequency and Fermi velocity", "method": {"name": "r²SCAN", "program": "The DFT code and BoltzTraP2 26.3.1", "known_error": "In our tests on 28 metals, its plasma frequencies missed the measured ones by 13% in the median and were mostly too high, most of all in the magnets Fe and FeSn, at 1.7 and 2.6 times the measured."}, "notes": ["BoltzTraP2 interpolated the bands from 13120 irreducible k-points. The sums over the Fermi surface are at 300 K, without spin–orbit coupling. The plasma frequency is Drude's, unscreened. All electrons are taken to have one mean free path λ, which isn't calculated. Correlations that make electrons heavier are left out.", "These are the figures of the magnetic order that is given, and can change much with that order.", "The remaining notes are on the crystal's structure and ground state.", "r²SCAN can give a metal moments that are too large, or that the real one lacks, and can choose the wrong order."], "caution": "The crystal's structure or ground state is in some doubt; see the notes after the results.", "values": {"plasma_frequency_eV": 3.24, "rms_fermi_velocity_1e5_m_per_s": 3.68, "resistivity_times_mean_free_path_1e-16_ohm_m2": 19.2, "lowest_plasma_frequency_eV": 2.11, "highest_plasma_frequency_eV": 4.36, "resistivity_times_mean_free_path_along_best_axis_1e-16_ohm_m2": 11.4, "resistivity_times_mean_free_path_along_worst_axis_1e-16_ohm_m2": 35.5}, "structure": {"cell": {"a": 3.362, "b": 4.41, "c": 18.516}, "sites": [["Hf", "2a", 0, 0, 0], ["Hf", "4j", 0.5, 0, 0.3754], ["Ti", "4i", 0, 0, 0.2437], ["Rh", "2c", 0.5, 0.5, 0], ["Rh", "4j", 0.5, 0, 0.1209]], "relaxed_in": "r²SCAN", "starting_structure": "a calculated one from the Alexandria database"}, "ground_state": {"method": "r²SCAN", "program": "dft", "energy_above_hull_meV_per_atom": 28, "magnetic_order": "antiferromagnetic"}, "notes_on_the_results": {"notes": ["The plasma frequency is 4.36 eV along a, 2.85 along b and 2.11 along c, with a root mean square of 3.24. On their own k-mesh, these sums have 0.51 states per eV and atom at the Fermi level.", "The resistivity times λ is 11.4 × 10⁻¹⁶ Ω m² along a, 24.5 along b and 35.5 along c, with a harmonic mean of 19.2.", "The remaining notes are on the crystal's structure and ground state.", "Another structure of this formula, one built by analogy with a form of Hf₃Ti₂Ga₃, in space group P6_3/mcm, lies 26 meV per atom below the crystal.", "In its magnetic order, a distortion shifts atoms by up to 0.03 Å, which is averaged out in the structure that is given."]}, "run_times": {"this_property": ["r²SCAN single point with band energies, 55 runs (16 atoms, 400 k-points, spin-polarised): from 76 s (bands at 419 k-points) to 6.2 min (bands at 411 k-points) on 16 vCPUs, summing to 2.4 h.", "BoltzTraP2, band interpolation and Boltzmann transport, 4 runs (16 atoms): from 4 s (16 bands, 86 irreducible k-points) to 22 s (20 bands, 1,675 irreducible k-points) on 4 vCPUs (AMD EPYC), summing to 40 s.", "BoltzTraP2, band interpolation and Boltzmann transport, 2 runs (16 atoms, 20 bands): 64 s (4,521 irreducible k-points) and 10 min (13,120 irreducible k-points) on 32 vCPUs.", "Together these used 44 vCPU-hours."]}}